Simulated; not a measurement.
{"formula": "Sr2InGaO5", "space_group": "Cmc2_1", "property": "piezoelectric response", "method": {"name": "r²SCAN, from the Berry phases and stresses of strained cells, the Born charges and the vibrations at Γ, at 0 K", "program": "dft", "known_error": "In our tests of r²SCAN on three crystals like wurtzite, d₃₃ was 2 to 20% from the measured one, and a soft crystal's coefficients, or those whose electrons' and atoms' parts largely cancel, can be much further off."}, "notes": ["The coefficients are the independent ones of one domain, in Voigt's notation, with x along a and y in the plane of a and b. e is for a held strain, and d for a free crystal. Both change sign in the inverted crystal.", "The remaining notes are on the crystal's structure and ground state.", "The gap in r²SCAN is typically 20 to 30% too narrow, by our tests."], "values": {"largest_longitudinal_e_C_per_m2": 0.81, "largest_longitudinal_d_pC_per_N": 7.8, "largest_shear_d_pC_per_N": 10.2, "size_of_hydrostatic_d_pC_per_N": 3.8, "largest_longitudinal_g_mV_m_per_N": 62.5, "largest_thickness_coupling_k2_percent": 3.8, "largest_shear_thickness_coupling_k2_percent": 4.3, "largest_clamped_film_e31f_C_per_m2": 0.69, "largest_harvesting_figure_GPa": 3.9, "e_C_per_m2": {"e15": 0.28, "e24": -0.23, "e31": 0.2, "e32": -0.27, "e33": 0.81}, "d_pC_per_N": {"d15": 5.1, "d24": -4.0, "d31": 0.4, "d32": -4.4, "d33": 7.8}, "elastic_constants_GPa": {"C11": 258, "C12": 80.2, "C13": 57.6, "C22": 200, "C23": 72.9, "C33": 142, "C44": 58.1, "C55": 54.3, "C66": 68.8}}, "structure": {"cell": {"a": 3.286, "b": 14.198, "c": 10.529}, "sites": [["Sr", "4a", 0, 0.1184, 0], ["Sr", "4a", 0, 0.1324, 0.4251], ["In", "4a", 0, 0.2177, 0.7047], ["Ga", "4a", 0, 0.4948, 0.2376], ["O", "4a", 0, 0.0539, 0.6758], ["O", "4a", 0, 0.2868, 0.0685], ["O", "4a", 0, 0.2955, 0.3385], ["O", "4a", 0, 0.3764, 0.6962], ["O", "4a", 0, 0.5002, 0.9121]], "relaxed_in": "r²SCAN", "starting_structure": "a calculated one from the Alexandria database"}, "ground_state": {"method": "r²SCAN", "program": "dft", "energy_above_hull_meV_per_atom": 21, "magnetic_order": "none"}, "notes_on_the_results": {"notes": ["The longitudinal e is largest in size along c, at +0.81 C/m². Of that, −0.18 comes from the electrons with the atoms held, and +0.99 from the atoms' shifts.", "A plate's most nearly longitudinal thickness vibration has a coupling k² of up to 3.8%, with the plate's normal along c. Along it, the static permittivity with the cell held is 13.2, and the stiffness against stretching is 142 GPa. A shear thickness vibration's k² is up to 4.3%, with the normal along (x, y, z) = (0.00, 0.51, 0.86). Its motion is along (x, y, z) = (0.00, 0.79, −0.62), with an e of 0.51 C/m² in size and a stiffness at zero field of 48.8 GPa. The static permittivity along that normal is 13.2.", "In a film that its substrate holds in the plane, the transverse coefficient e₃₁,f, which is the charge on its faces for a stretch in the plane, is up to 0.69 C/m² in size, with the film's normal along c. With that normal, e₃₁,f is −0.69 C/m² for a stretch along (x, y, z) = (0.00, 1.00, 0.00), against −0.13 for one across that. Of the −0.69, +0.20 comes from the electrons with the atoms held, and −0.89 from the atoms' shifts. The harvesting figure e₃₁,f²/ε is up to 3.9 GPa, with the normal along c, where the film's relative permittivity is 13.8.", "In size, the largest longitudinal d is 7.8 pC/N, along c. The largest voltage coefficient g of a plate with electrodes on its faces, which is d over the free crystal's permittivity, both along its normal, is 62.5 mV m/N, along c. The largest shear coefficient of any cut is 10.2 pC/N in size, with the field along (x, y, z) = (0.00, 0.54, 0.84), and the shear in a plane that contains the field. The hydrostatic coefficient, which is the polarisation that an equal pressure on all sides gives, is 3.8 pC/N in size. For a field along the polar axis, in whichever sense gives the larger result, the least of the three principal strain coefficients is −4.4 pC/N."]}, "run_times": {"this_property": ["r²SCAN DFPT Γ-point phonons, permittivity and Born charges with their ground state (18 atoms, 81 k-points, further k-points of its own for the field's response): 52 s on 16 vCPUs (AMD EPYC).", "r²SCAN single point with Berry-phase polarisation (18 atoms, 192 k-points): 50 s on 4 vCPUs (Intel Xeon).", "r²SCAN single point with Berry-phase polarisation, 6 runs (18 atoms, 192 k-points): 16 to 40 s each on 16 vCPUs, summing to 2.6 min.", "Together these used 59 vCPU-minutes."]}}